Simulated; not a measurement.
{"formula": "Si2ON2", "space_group": "Cmc2_1", "property": "point defect", "of": {"defect": "O vacancy"}, "method": {"name": "HSE06 supercell at one k-point, with the atoms relaxed from where r²SCAN left them after a search in PBEsol, and corrected for its size, with r²SCAN's changes of energy in a larger supercell of 160 atoms", "program": "VASP 6.6.1, with our DFT code for the band gap and the permittivities, and pydefect 0.10.1 for the correction", "known_error": "Seven anion vacancies' levels were 0.5 eV from measured ones on average; those tests had no larger supercell and no relaxation in the hybrid."}, "notes": ["Charges from +2 to −4 were calculated, in a supercell of 80 atoms whose images lie 10.5 Å apart. There, at one mean-value k-point, away from Γ, VASP relaxed 21 defect structures with PBEsol, and then, with r²SCAN, the best at each charge that the defect held. A relaxation stops, often at its first step in the second functional, once it is predicted to gain under 4 meV more in the first or 8 meV in the second, and that gain is counted. One that runs out of steps may have up to 50 meV left. The size correction (after Kumagai and Oba) uses a static permittivity of 5.3 to 6.4 by axis.", "Only the nearest neighbours are listed, so longer bonds may be left out.", "The remaining notes are on the crystal's structure and ground state.", "The gap in r²SCAN is typically 20 to 30% too narrow, by our tests."], "caution": "Some of these results are doubtful; see the notes after them.", "structure": {"cell": {"a": 8.885, "b": 5.501, "c": 4.856}, "sites": [["Si", "8b", 0.1768, 0.1506, 0], ["O", "4a", 0, 0.2108, 0.0513], ["N", "8b", 0.2183, 0.1241, 0.6552]], "relaxed_in": "r²SCAN", "starting_structure": "a measured one from the Crystallography Open Database"}, "values": {"host_band_gap_eV": 6.59, "stable_charges": [2, 0, -1, -2], "further_charges_may_be_stable": true, "transition_levels": [{"charges": "+2/0", "above_valence_band_eV": 1.3, "below_conduction_band_eV": 5.28}, {"charges": "0/-1", "above_valence_band_eV": 5.73, "below_conduction_band_eV": 0.86}, {"charges": "-1/-2", "above_valence_band_eV": 6.44, "below_conduction_band_eV": 0.15}]}, "ground_state": {"method": "r²SCAN", "program": "our DFT code", "energy_above_hull_meV_per_atom": 0, "magnetic_order": "none"}, "notes_on_the_results": {"notes": ["VASP then relaxed the perfect cell and seven of the defect's structures in HSE06, on the same lattice. The perfect cell's atoms moved by up to 0.03 Å, which gained 0.02 eV, and the defect's structures were given the same moves beforehand. The valence-band top is the perfect cell's highest level, moved by r²SCAN's step from its k-point to the true top. The gap of 6.59 eV is HSE06's by our DFT code on r²SCAN's structure, less the 0.02 eV by which relaxing narrowed it at the cell's k-point.", "With r²SCAN, VASP also relaxed the states that are stable or nearly so in a larger supercell, of 160 atoms whose images lie 13.2 Å apart, and corrected them likewise. That changed their energies by −0.04 eV at +2, −0.04 eV at +1, −0.06 eV at 0, −0.04 eV at −1, +0.03 eV at −2 and +0.09 eV at −3. HSE06 wasn't run in that cell, and its energies at those charges are given the same changes.", "As the Fermi level rises through the gap, the defect's charge goes from +2 to 0, then −1, then −2. (+2/0) lies 1.30 eV above the valence-band top and 5.28 eV below the conduction-band bottom. It takes more than one electron at once (negative U), and there the charge +1 lies 0.34 eV higher. (0/−1) lies 5.73 eV above the valence-band top and 0.86 eV below the conduction-band bottom. (−1/−2) lies 6.44 eV above the valence-band top and 0.15 eV below the conduction-band bottom.", "Counting from the valence-band top, the study from r²SCAN's energies, in HSE06's gap of 6.61 eV on r²SCAN's structure, has (+2/0) at 1.32 eV; (0/−1) at 5.72 eV; (−1/−2) at 6.44 eV.", "At a charge of +2, its 2 nearest Si (at first 1.62 Å away) move about 0.6 Å outwards. At a charge of 0, its 2 nearest Si (at first 1.62 Å away) move about 0.25 Å inwards. At a charge of −1, with one unpaired electron and 58% of the atoms' spin on two Si and two N, its 2 nearest Si (at first 1.62 Å away) move about 0.35 Å inwards. At a charge of −2, one O atom nearby moves 1.0 Å away from the site, and then has 2 Si at 1.73 Å.", "The defect's own relaxation in HSE06 gained 0.01 eV at +2, 0.01 eV at +1, 0.01 eV at 0, 0.01 eV at −1, 0.02 eV at −2, 0.02 eV at −3 and 0.09 eV at −4.", "The following capture's numbers are only for information, and aren't settled, since one of its two states isn't counted as stable. At a charge of +2 the defect can capture an electron from the conduction-band bottom, which frees 4.94 eV. The atoms then move, by 4.2 amu^½ Å in mass-weighted distance, and give 2.25 eV to phonons, so the emission peaks at 2.69 eV. Of that relaxation, 0.24 eV is the correction for the cell's size, mostly for the ions' polarisation beyond it. The motion and its forces are only those within the cell. By the forces that set off that motion, the phonons' mean energy is 57 meV, and so the Huang–Rhys factor is 40. That makes the band 0.84 eV wide at half its height in the cold, and 0.94 eV at 300 K. The two states' parabolas cross 0.80 eV up, which is the classical barrier to capture without light. Any error in HSE06's gap passes into these energies. This capture is at the level (+2/+1), 1.64 eV above the valence-band top and 4.94 eV below the conduction-band bottom. That isn't among the levels above, since the state at a charge of +1 misses being stable by 0.34 eV where it comes nearest. In that state, with one unpaired electron and 92% of the atoms' spin on two Si and six N, its 2 nearest Si (at first 1.62 Å away) move about 0.05 Å outwards.", "That near the conduction-band bottom, and at so high a charge, (−1/−2) may not lie in the gap at all, given the error of the correction for the cell's size.", "The study in r²SCAN has these doubts, which the hybrid hasn't tested. With the Fermi level at the conduction-band bottom, N on O's site and a distant vacancy of N together cost 1.5 eV less, so there this vacancy may turn into such a pair.", "In the study in r²SCAN, the last electron at a charge of −2 is bound hardly more deeply, if at all, than one that traps itself in the perfect crystal, which gains perhaps 0.17 eV with its self-interaction avoided. So it may belong or pass to the host, and that charge may not be stable. HSE06 often makes so wide a gap too narrow, by a few tenths of an eV or, in the widest, by over 2 eV, so levels may lie further from one edge or both than is given, and one just inside the true gap may be missed."]}, "run_times": {"this_property": ["Our DFT code, r²SCAN single point (10 atoms, 72 k-points): 4 s on 4 vCPUs (AMD EPYC).", "Our DFT code, HSE06 single point with band energies (10 atoms, 60 k-points, bands at 2 k-points): 28 s on 16 vCPUs (AMD EPYC).", "Our DFT code, r²SCAN single point with band energies (10 atoms, 180 k-points, bands at 4 k-points): 5 s on 4 vCPUs (AMD EPYC).", "Our DFT code, r²SCAN DFPT Γ-point phonons, permittivity and Born charges with their ground state (10 atoms, 72 k-points, further k-points of its own for the field's response): 14 s on 16 vCPUs (AMD EPYC).", "pydefect, finite-size charge corrections, 36 runs: 1 to 4 s each on 4 vCPUs, summing to 75 s.", "Its runs, timed or not, include those on the perfect crystal, and the semilocal search for the defect's structures."]}}